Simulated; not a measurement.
{"film": "amorphous Ga–Zn oxide (Ga:Zn = 1:5)", "defect": "one added H", "method": "Plane-wave PAW DFT in VASP 6.6.1, with the potentials In_d, Ga_d_GW, Zn, O and H, at 450 eV, in a periodic amorphous cell of about 72 metal atoms, made self-consistent at the one k-point (¼, ¼, ¼). Each run begins with a rough one in PBEsol, which in a charged cell gives a BRMIX warning, as it starts from neutral atoms. Every run is a single point at a structure that r²SCAN relaxed in our DFT code, in a cell that a learned potential had quenched. A defect's structure is a minimum from a search about one site. It needn't be the lowest there, nor its charge the stable one. The cell has one defect for about 100 O, and a uniform background cancels any charge. Its O are matched to the perfect film's by the least movement, which also names any vacant site, and a distance from the defect is from the nearest of that site and its H. r²SCAN and LAK are meta-GGAs, and HSE06 is a screened hybrid. A quadrupole coupling, as NMR sees it, is C_Q = eQV_zz/h, where V_zz is the largest principal value in size of the electric field gradient at the nucleus, with the atoms at rest and no spin. η is that tensor's asymmetry, from 0 to 1, and near 1 the sign of C_Q means little. Q is 2.85783 for ²H, −25.58 for ¹⁷O, 772 for ¹¹⁵In, 107 for ⁷¹Ga and 122 for ⁶⁷Zn, in mb (Pyykkö, Mol. Phys. 116, 1328, 2018), the last good to 8%. The cores are frozen, so their polarisation is left out. The atoms described are any H, any hydroxyl's O, the nearest metal to any H on metal and, where electrons are trapped, the nearby metal or pair of metals whose spheres gain most s electrons in r²SCAN. Beside an H, those must also match the metals that hold the electrons in our DFT code. If that leaves no O or no metal, the most changed one is added, which is that within 4 Å whose 1s level the defect moves most, up or down. In, Ga and Zn count as bonded to O within 2.65, 2.35 and 2.5 Å, and to H within 2.45, 2.2 and 2.25, and H to O within 1.3.", "film's_making": "The film is modelled by 7 cubic, periodic and stoichiometric cells of 150 atoms, with no surface and no hydrogen of their own. A learned potential cooled each from a melt, at 30 K/ps from 1,900 to 700 K, at no pressure. Most compositions were cooled more slowly, but those like this one then tend to crystallise. 1 more of this film's cells was dropped for beginning to crystallise. r²SCAN relaxed the cells to zero pressure, though a cube keeps a shear stress of about 1 GPa, and aged them: it put a vacancy (neutral, and +2) or a proton at each O, or a hydride beside each metal atom, relaxed, undid that and relaxed again, and kept any form that was over 0.04 eV lower with no O–O or metal–metal bond. A wider search can still find lower ones. A sputtered or ALD film isn't made so, and its structure may differ.", "known_errors": "Against PySCF's r²SCAN with all electrons in 11 small molecules, the gradients at In, Ga and Zn were on average 10 to 12% too small with the usual potentials, and 2 to 4% with semicore ones, which free the next s and p shells. With either they were about 4% too small at O, and 3% too large at H. In four cells of amorphous InGaZnO₄, semicore potentials raised In's by 10%, Ga's by 9% and Zn's by 4%. No value here is corrected for that. In five defects' cells with the usual potentials, a cutoff of 600 eV or four k-points moved an element's in r²SCAN by under 1% on average. No larger cell was tried, and no second code has repeated a film.", "lab_check": "Against seven measured couplings of Zn, Ga and O in crystalline oxides and hydroxides, r²SCAN's median miss was 20%, which misses our bar of 15%, LAK's 20% and HSE06's 18%. r²SCAN's were 20 to 26% too small at three Ga, 43% at the one Zn, and up to 17% too large at three O. With semicore potentials, which we tried afterwards, its median miss was 18%. We found none at In or H, or in a film.", "series": "Quadrupole couplings: added H atoms in amorphous Ga–Zn oxide (Ga:Zn = 1:5)", "cell": {"name": "cell 1, site 86", "atoms_with_no_defect": "Ga12 Zn60 O78", "side_Å": 12.43, "film's_density_g/cm³": 5.27}, "charge": "−1", "hydrogen_is": "H on metal", "atoms_within_4_Å_of_the_defect_or_described_below,_by_their_numbers_in_this_cell,_xyz_in_Å": "H 150: 0.00 0.00 0.00; Zn 52: -0.83 -1.38 -0.47; Zn 58: 1.99 -0.20 0.23; Zn 70: 0.32 0.91 -1.93; O 136: -0.04 -0.95 -2.37; O 79: 1.73 -0.18 2.07; O 144: 2.19 1.13 -1.22; O 98: -1.53 1.83 -1.65; O 95: 1.97 -2.12 -0.40; O 80: -2.72 -1.15 -0.05; Zn 39: -2.87 0.73 -0.56; O 126: -0.33 -2.47 1.74; O 86: 0.42 3.00 0.54; Ga 8: -1.21 2.99 -0.23; Ga 6: 0.68 -1.42 2.87; O 75: -2.40 2.09 0.83; Zn 59: 1.74 -1.77 -2.37; Zn 44: 0.73 -3.42 0.37; Zn 54: 2.19 2.81 -0.27; O 106: -0.68 -3.43 -1.00; Zn 43: 2.17 1.39 3.06", "about_this_form": ["This form came from a search for H on metal, which usually isn't the lowest at this charge: in r²SCAN a hydroxyl beside a metal–metal bond is often lower."], "nuclei": [{"nucleus": "²H of atom 150", "is": "an H on metal", "neighbours_(and_how_many_O_each_metal_has)": "Zn at 1.68 Å (3 O), Zn at 2.01 Å (4 O), Zn at 2.16 Å (4 O); nearest O at 2.55 and 2.70 Å", "C_Q_MHz": {"r²SCAN": 0.038, "LAK": 0.039, "HSE06": 0.039}, "η": {"r²SCAN": 0.16, "LAK": 0.17, "HSE06": 0.17}}, {"nucleus": "¹⁷O of atom 136", "is": "the most changed O within 4 Å", "neighbours_(and_how_many_O_each_metal_has)": "Zn at 1.92 Å (4 O), Zn at 1.95 Å (4 O), Zn at 1.96 Å (4 O), Zn at 2.10 Å (3 O)", "from_the_defect_Å": 2.55, "in_the_perfect_film": "Zn at 1.95 Å (4 O), Zn at 1.99 Å (4 O), Zn at 2.00 Å (4 O), Zn at 2.02 Å (4 O)", "moved_from_there_Å": 0.38, "in_the_perfect_film_in_r²SCAN": {"C_Q_MHz": 1.83, "η": 0.36}, "C_Q_MHz": {"r²SCAN": -2.36, "LAK": -2.29, "HSE06": -2.41}, "η": {"r²SCAN": 0.85, "LAK": 0.83, "HSE06": 0.87}}, {"nucleus": "⁶⁷Zn of atom 52", "is": "the nearest metal to an H on metal", "neighbours": "O at 1.94, 2.10 and 2.13 Å; H at 1.68 Å; nearest metal Zn at 2.71 Å", "from_the_defect_Å": 1.68, "in_the_perfect_film": "O at 1.88, 1.99, 2.05 and 2.17 Å; nearest metal Zn at 2.63 Å", "moved_from_there_Å": 0.34, "in_the_perfect_film_in_r²SCAN": {"C_Q_MHz": 27.2, "η": 0.81}, "C_Q_MHz": {"r²SCAN": 24.3, "LAK": 25.0, "HSE06": 24.9}, "η": {"r²SCAN": 0.42, "LAK": 0.43, "HSE06": 0.45}}], "other_atoms_within_4_Å": {"columns": "the atom (and its neighbours), its distance from the defect in Å, C_Q in MHz in the perfect film in r²SCAN, the same here in r²SCAN, LAK and HSE06, and η here in r²SCAN", "rows": ["Zn 58 (4 O and 1 H, was 4 O) 2.01 -24.1 -25.4 -25.7 -26.2 0.75", "Zn 70 (4 O and 1 H, was 4 O) 2.16 27.5 17.2 17.6 17.4 0.66", "O 79 (GaZn2) 2.70 3.86 4.84 4.45 5.05 0.50", "O 144 (Zn4) 2.75 1.90 1.92 1.83 1.97 0.29", "O 98 (GaZn3) 2.90 2.19 2.20 2.14 2.23 0.75", "O 95 (Zn4) 2.92 1.59 1.54 1.43 1.61 0.70", "O 80 (Zn4) 2.95 2.43 2.38 2.22 2.47 0.57", "Zn 39 (4 O) 3.02 23.1 22.7 23.1 23.2 0.35", "O 126 (GaZn2, was GaZn3) 3.04 -2.42 2.97 2.80 3.11 0.68", "O 86 (Ga2Zn) 3.08 5.37 5.37 4.94 5.58 0.64", "Ga 8 (4 O) 3.23 15.9 15.3 15.3 15.7 0.20", "Ga 6 (4 O) 3.27 14.4 16.0 16.1 16.8 0.25", "O 75 (Ga2Zn) 3.29 5.12 5.14 4.76 5.34 0.63", "Zn 59 (4 O) 3.43 23.9 20.0 20.3 20.5 0.39", "Zn 44 (4 O) 3.52 -16.2 -11.5 -11.7 -11.9 0.84", "Zn 54 (4 O) 3.57 -13.0 -13.5 -13.7 -14.1 0.96", "O 106 (GaZn3) 3.64 3.07 2.88 2.69 2.99 0.70", "Zn 43 (4 O) 4.00 13.4 -18.0 -18.1 -18.5 0.86"]}, "run_times": ["r²SCAN ground state, with core levels and field gradients, in VASP, 2 runs (150 to 151 atoms): 291 to 460 s each on 16 vCPUs (AMD EPYC, Intel Xeon).", "LAK ground state, with core levels and field gradients, in VASP (151 atoms): 414 s on 16 vCPUs (Intel Xeon).", "HSE06 ground state, with core levels and field gradients, in VASP (151 atoms): 2,268 s on 16 vCPUs (Intel Xeon)."]}